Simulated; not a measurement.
{"series": "on hydroxylated α-Al₂O₃(0001), with 15.3 bridging OH per nm²: first AlL₃ binds at O–H and loses L as HL; and in this step O₃ enters a C–H bond of the grafted group's L", "what_changes": "the ligand L", "about": "These values are gathered from the members' own records, and the series may have further members that aren't given here. A pair of members is compared in the methods that have both. The methods disagree on it if two put it in opposite orders, each by more than any stated margin, and it's otherwise too close to tell if one is within that margin. Signs are counted likewise. A percentage is null where the mean size is within the margin. Agreement between methods doesn't show that they're right.", "quantities": [{"quantity": "the barrier from the lowest earlier minimum on the surface to the saddle, in eV", "methods_and_checks": ["Plane-wave PAW DFT on slabs in the DFT code, with no zero-point terms. A learned potential proposed the structures, r²SCAN+rVV10 converged them, and any other method is a single point on those. This sort of step hasn't been checked against measurements. Where 17 of our saddles' energies from the gas were set against experiments, mostly for small molecules on silicon and metals, r²SCAN+rVV10 was off by 0.38 eV on average (70% of their mean size), and too low in 16. On the same structures the error was 0.30 eV (55%) in rev-vdW-DF2, 0.28 eV (51%) in RPBE. RPBE has no dispersion term, so can put a state that dispersion binds, as it does a large adsorbed molecule, far too high. The methods' agreement is therefore also counted without it."], "members": [{"member": "Et", "note": "Its own record lists a doubt. The program warned of one of its states in HSE06-D3(BJ).", "r²SCAN+rVV10": 0.21, "HSE06-D3(BJ)": 0.26, "rev-vdW-DF2": 0.26, "RPBE": 0.35}, {"member": "Me", "note": "Its own record lists a doubt. The program warned of one of its states in rev-vdW-DF2 and RPBE.", "r²SCAN+rVV10": 0.95, "HSE06-D3(BJ)": 0.92, "rev-vdW-DF2": 1.05, "RPBE": 0.86}], "agreement": {"margin": 0.03, "all methods but RPBE": {"on_each_member's_sign": {"agree": 2, "disagree": 0}, "on_each_pair's_order": {"agree": 1, "disagree": 0}}, "all methods": {"on_each_member's_sign": {"agree": 2, "disagree": 0}, "on_each_pair's_order": {"agree": 1, "disagree": 0}}, "HSE06-D3(BJ) against r²SCAN+rVV10": {"on_each_member's_sign": {"agree": 2, "disagree": 0}, "on_each_pair's_order": {"agree": 1, "disagree": 0}, "mean_difference": 0.01, "mean_absolute_difference_as_percent_of_the_mean_size": 6.9, "mean_absolute_difference_in_changes_between_members_as_percent_of_their_mean_size": 10.8}, "rev-vdW-DF2 against r²SCAN+rVV10": {"on_each_member's_sign": {"agree": 2, "disagree": 0}, "on_each_pair's_order": {"agree": 1, "disagree": 0}, "mean_difference": 0.075, "mean_absolute_difference_as_percent_of_the_mean_size": 12.9, "mean_absolute_difference_in_changes_between_members_as_percent_of_their_mean_size": 6.8}, "RPBE against r²SCAN+rVV10": {"on_each_member's_sign": {"agree": 2, "disagree": 0}, "on_each_pair's_order": {"agree": 1, "disagree": 0}, "mean_difference": 0.025, "mean_absolute_difference_as_percent_of_the_mean_size": 19.8, "mean_absolute_difference_in_changes_between_members_as_percent_of_their_mean_size": 31.1}}}, {"quantity": "the largest rise on the whole way from the reactants to the products, any desorption included, in eV", "methods_and_checks": ["Plane-wave PAW DFT on slabs in the DFT code, with no zero-point terms. A learned potential proposed the structures, r²SCAN+rVV10 converged them, and any other method is a single point on those. This sort of step hasn't been checked against measurements. Where 17 of our saddles' energies from the gas were set against experiments, mostly for small molecules on silicon and metals, r²SCAN+rVV10 was off by 0.38 eV on average (70% of their mean size), and too low in 16. On the same structures the error was 0.30 eV (55%) in rev-vdW-DF2, 0.28 eV (51%) in RPBE. RPBE has no dispersion term, so can put a state that dispersion binds, as it does a large adsorbed molecule, far too high. The methods' agreement is therefore also counted without it."], "members": [{"member": "Et", "note": "Its own record lists a doubt. The program warned of one of its states in HSE06-D3(BJ).", "r²SCAN+rVV10": 0.21, "HSE06-D3(BJ)": 0.26, "rev-vdW-DF2": 0.26, "RPBE": 0.35}, {"member": "Me", "note": "Its own record lists a doubt. The program warned of one of its states in rev-vdW-DF2 and RPBE.", "r²SCAN+rVV10": 0.95, "HSE06-D3(BJ)": 0.92, "rev-vdW-DF2": 1.05, "RPBE": 0.86}], "agreement": {"margin": 0.03, "all methods but RPBE": {"on_each_member's_sign": {"agree": 2, "disagree": 0}, "on_each_pair's_order": {"agree": 1, "disagree": 0}}, "all methods": {"on_each_member's_sign": {"agree": 2, "disagree": 0}, "on_each_pair's_order": {"agree": 1, "disagree": 0}}, "HSE06-D3(BJ) against r²SCAN+rVV10": {"on_each_member's_sign": {"agree": 2, "disagree": 0}, "on_each_pair's_order": {"agree": 1, "disagree": 0}, "mean_difference": 0.01, "mean_absolute_difference_as_percent_of_the_mean_size": 6.9, "mean_absolute_difference_in_changes_between_members_as_percent_of_their_mean_size": 10.8}, "rev-vdW-DF2 against r²SCAN+rVV10": {"on_each_member's_sign": {"agree": 2, "disagree": 0}, "on_each_pair's_order": {"agree": 1, "disagree": 0}, "mean_difference": 0.075, "mean_absolute_difference_as_percent_of_the_mean_size": 12.9, "mean_absolute_difference_in_changes_between_members_as_percent_of_their_mean_size": 6.8}, "RPBE against r²SCAN+rVV10": {"on_each_member's_sign": {"agree": 2, "disagree": 0}, "on_each_pair's_order": {"agree": 1, "disagree": 0}, "mean_difference": 0.025, "mean_absolute_difference_as_percent_of_the_mean_size": 19.8, "mean_absolute_difference_in_changes_between_members_as_percent_of_their_mean_size": 31.1}}}, {"quantity": "the saddle's energy from the gas, in eV", "methods_and_checks": ["Plane-wave PAW DFT on slabs in the DFT code, with no zero-point terms. A learned potential proposed the structures, r²SCAN+rVV10 converged them, and any other method is a single point on those. This sort of step hasn't been checked against measurements. Where 17 of our saddles' energies from the gas were set against experiments, mostly for small molecules on silicon and metals, r²SCAN+rVV10 was off by 0.38 eV on average (70% of their mean size), and too low in 16. On the same structures the error was 0.30 eV (55%) in rev-vdW-DF2, 0.28 eV (51%) in RPBE. RPBE has no dispersion term, so can put a state that dispersion binds, as it does a large adsorbed molecule, far too high. The methods' agreement is therefore also counted without it."], "members": [{"member": "Et", "note": "Its own record lists a doubt.", "r²SCAN+rVV10": -0.37, "HSE06-D3(BJ)": -0.05, "rev-vdW-DF2": -0.32, "RPBE": 0.22}, {"member": "Me", "note": "Its own record lists a doubt.", "r²SCAN+rVV10": -0.07, "HSE06-D3(BJ)": 0.19, "rev-vdW-DF2": 0.23, "RPBE": 0.64}], "agreement": {"margin": 0.03, "all methods but RPBE": {"on_each_member's_sign": {"agree": 1, "disagree": 1}, "on_each_pair's_order": {"agree": 1, "disagree": 0}}, "all methods": {"on_each_member's_sign": {"agree": 0, "disagree": 2}, "on_each_pair's_order": {"agree": 1, "disagree": 0}}, "HSE06-D3(BJ) against r²SCAN+rVV10": {"on_each_member's_sign": {"agree": 1, "disagree": 1}, "on_each_pair's_order": {"agree": 1, "disagree": 0}, "mean_difference": 0.29, "mean_absolute_difference_as_percent_of_the_mean_size": 131.8, "mean_absolute_difference_in_changes_between_members_as_percent_of_their_mean_size": 20.0}, "rev-vdW-DF2 against r²SCAN+rVV10": {"on_each_member's_sign": {"agree": 1, "disagree": 1}, "on_each_pair's_order": {"agree": 1, "disagree": 0}, "mean_difference": 0.175, "mean_absolute_difference_as_percent_of_the_mean_size": 79.5, "mean_absolute_difference_in_changes_between_members_as_percent_of_their_mean_size": 83.3}, "RPBE against r²SCAN+rVV10": {"on_each_member's_sign": {"agree": 0, "disagree": 2}, "on_each_pair's_order": {"agree": 1, "disagree": 0}, "mean_difference": 0.65, "mean_absolute_difference_as_percent_of_the_mean_size": 295.5, "mean_absolute_difference_in_changes_between_members_as_percent_of_their_mean_size": 40.0}}}, {"quantity": "the adsorption energy, in eV", "methods_and_checks": ["Plane-wave PAW DFT on slabs in the DFT code, with no zero-point terms. A learned potential proposed the structures, r²SCAN+rVV10 converged them, and any other method is a single point on those. This sort of step hasn't been checked against measurements. Where 17 of our saddles' energies from the gas were set against experiments, mostly for small molecules on silicon and metals, r²SCAN+rVV10 was off by 0.38 eV on average (70% of their mean size), and too low in 16. On the same structures the error was 0.30 eV (55%) in rev-vdW-DF2, 0.28 eV (51%) in RPBE. RPBE has no dispersion term, so can put a state that dispersion binds, as it does a large adsorbed molecule, far too high. The methods' agreement is therefore also counted without it."], "members": [{"member": "Et", "note": "Its own record lists a doubt. The program warned of one of its states in HSE06-D3(BJ).", "r²SCAN+rVV10": -0.58, "HSE06-D3(BJ)": -0.18, "rev-vdW-DF2": -0.58, "RPBE": -0.13}, {"member": "Me", "note": "Its own record lists a doubt. In its adsorbed state the surface is already a radical, so the gas has begun to react. The program warned of one of its states in rev-vdW-DF2 and RPBE.", "r²SCAN+rVV10": -1.01, "HSE06-D3(BJ)": -0.73, "rev-vdW-DF2": -0.82, "RPBE": -0.22}], "agreement": {"margin": 0.03, "all methods but RPBE": {"on_each_member's_sign": {"agree": 2, "disagree": 0}, "on_each_pair's_order": {"agree": 1, "disagree": 0}}, "all methods": {"on_each_member's_sign": {"agree": 2, "disagree": 0}, "on_each_pair's_order": {"agree": 1, "disagree": 0}}, "HSE06-D3(BJ) against r²SCAN+rVV10": {"on_each_member's_sign": {"agree": 2, "disagree": 0}, "on_each_pair's_order": {"agree": 1, "disagree": 0}, "mean_difference": 0.34, "mean_absolute_difference_as_percent_of_the_mean_size": 42.8, "mean_absolute_difference_in_changes_between_members_as_percent_of_their_mean_size": 27.9}, "rev-vdW-DF2 against r²SCAN+rVV10": {"on_each_member's_sign": {"agree": 2, "disagree": 0}, "on_each_pair's_order": {"agree": 1, "disagree": 0}, "mean_difference": 0.095, "mean_absolute_difference_as_percent_of_the_mean_size": 11.9, "mean_absolute_difference_in_changes_between_members_as_percent_of_their_mean_size": 44.2}, "RPBE against r²SCAN+rVV10": {"on_each_member's_sign": {"agree": 2, "disagree": 0}, "on_each_pair's_order": {"agree": 1, "disagree": 0}, "mean_difference": 0.62, "mean_absolute_difference_as_percent_of_the_mean_size": 78.0, "mean_absolute_difference_in_changes_between_members_as_percent_of_their_mean_size": 79.1}}}, {"quantity": "the reaction energy, in eV", "methods_and_checks": ["Plane-wave PAW DFT on slabs in the DFT code, with no zero-point terms. A learned potential proposed the structures, r²SCAN+rVV10 converged them, and any other method is a single point on those. This sort of step hasn't been checked against measurements. Where 17 of our saddles' energies from the gas were set against experiments, mostly for small molecules on silicon and metals, r²SCAN+rVV10 was off by 0.38 eV on average (70% of their mean size), and too low in 16. On the same structures the error was 0.30 eV (55%) in rev-vdW-DF2, 0.28 eV (51%) in RPBE. RPBE has no dispersion term, so can put a state that dispersion binds, as it does a large adsorbed molecule, far too high. The methods' agreement is therefore also counted without it."], "members": [{"member": "Et", "note": "Its own record lists a doubt.", "r²SCAN+rVV10": -2.8, "HSE06-D3(BJ)": -2.69, "rev-vdW-DF2": -2.48, "RPBE": -1.5}, {"member": "Me", "note": "Its own record lists a doubt.", "r²SCAN+rVV10": -2.61, "HSE06-D3(BJ)": -2.53, "rev-vdW-DF2": -2.36, "RPBE": -1.49}], "agreement": {"margin": 0.03, "all methods but RPBE": {"on_each_member's_sign": {"agree": 2, "disagree": 0}, "on_each_pair's_order": {"agree": 1, "disagree": 0}}, "all methods": {"on_each_member's_sign": {"agree": 2, "disagree": 0}, "on_each_pair's_order": {"agree": 0, "disagree": 0, "too_close_to_tell": 1}}, "HSE06-D3(BJ) against r²SCAN+rVV10": {"on_each_member's_sign": {"agree": 2, "disagree": 0}, "on_each_pair's_order": {"agree": 1, "disagree": 0}, "mean_difference": 0.095, "mean_absolute_difference_as_percent_of_the_mean_size": 3.5, "mean_absolute_difference_in_changes_between_members_as_percent_of_their_mean_size": 15.8}, "rev-vdW-DF2 against r²SCAN+rVV10": {"on_each_member's_sign": {"agree": 2, "disagree": 0}, "on_each_pair's_order": {"agree": 1, "disagree": 0}, "mean_difference": 0.285, "mean_absolute_difference_as_percent_of_the_mean_size": 10.5, "mean_absolute_difference_in_changes_between_members_as_percent_of_their_mean_size": 36.8}, "RPBE against r²SCAN+rVV10": {"on_each_member's_sign": {"agree": 2, "disagree": 0}, "on_each_pair's_order": {"agree": 0, "disagree": 0, "too_close_to_tell": 1}, "mean_difference": 1.21, "mean_absolute_difference_as_percent_of_the_mean_size": 44.7, "mean_absolute_difference_in_changes_between_members_as_percent_of_their_mean_size": 94.7}}}]}